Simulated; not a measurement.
{"formula": "CaLa3Bi2", "space_group": "P-4m2", "property": "plasma frequency and Fermi velocity", "method": {"name": "r²SCAN+rVV10", "program": "The DFT code and BoltzTraP2 26.3.1", "known_error": "In our tests on 28 metals, its plasma frequencies missed the measured ones by 13% in the median and were mostly too high, most of all in the magnets Fe and FeSn, at 1.7 and 2.6 times the measured."}, "notes": ["BoltzTraP2 interpolated the bands from 840 irreducible k-points. The sums over the Fermi surface are at 300 K, without spin–orbit coupling. The plasma frequency is Drude's, unscreened. All electrons are taken to have one mean free path λ, which isn't calculated. Correlations that make electrons heavier are left out.", "These are the figures of the magnetic order that is given, and can change much with that order."], "caution": "The crystal's structure or ground state is in some doubt; see the notes after the results.", "structure": {"cell": {"a": 4.722, "c": 9.175}, "sites": [["Ca", "1a", 0, 0, 0], ["La", "1b", 0.5, 0.5, 0], ["La", "2g", 0, 0.5, 0.3556], ["Bi", "2g", 0, 0.5, 0.7242]], "relaxed_in": "r²SCAN+rVV10", "starting_structure": "a calculated one from the Alexandria database"}, "values": {"plasma_frequency_eV": 1.83, "rms_fermi_velocity_1e5_m_per_s": 3.1, "resistivity_times_mean_free_path_1e-16_ohm_m2": 48.0, "lowest_plasma_frequency_eV": 0.36, "highest_plasma_frequency_eV": 2.23, "resistivity_times_mean_free_path_along_best_axis_1e-16_ohm_m2": 32.5, "resistivity_times_mean_free_path_along_worst_axis_1e-16_ohm_m2": 929}, "ground_state": {"method": "r²SCAN+rVV10", "program": "dft", "energy_above_hull_meV_per_atom": 83, "magnetic_order": "antiferromagnetic"}, "notes_on_the_results": {"notes": ["The plasma frequency is 2.23 eV in the ab plane and 0.36 along c, with a root mean square of 1.83. On their own k-mesh, these sums have 0.45 states per eV and atom at the Fermi level.", "The resistivity times λ is 32.5 × 10⁻¹⁶ Ω m² in the ab plane and 929 along c, with a harmonic mean of 48.0.", "The remaining notes are on the crystal's structure and ground state.", "Only some starts reach its moments, and DFT often gives such a metal moments that the real one lacks, so this one's may not be real."]}, "run_times": {"this_property": ["r²SCAN+rVV10 single point with band energies, 9 runs (12 atoms, 256 k-points, spin-polarised): from 46 s (bands at 30 k-points) to 6.1 min (bands at 840 k-points) on 16 vCPUs, summing to 21 min.", "BoltzTraP2, band interpolation and Boltzmann transport, 5 runs (12 atoms, 16 bands): from 3 s (30 irreducible k-points) to 9 s (840 irreducible k-points) on 4 vCPUs (AMD EPYC), summing to 24 s.", "Together these used 5.5 vCPU-hours."]}}